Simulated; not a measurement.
{"formula": "NaLi3Ni4F12", "space_group": "Im-3", "property": "relaxed structure and formation energy", "method": {"name": "r²SCAN+U (U = 2.4 eV on Ni)", "program": "dft", "known_error": "On oxides and halides with a U in our tests, it missed measured formation enthalpies by 0.03 eV per atom and volumes by 1% on average. Its competing phases and elements may have used any of our builds. Put on one zero, their energies agreed within 0.13 meV per atom in nine of ten, but about one magnetic run in fifty ended in another state."}, "notes": ["A learned potential took the relaxation's first steps, and DFT finished it. No distortion of lower symmetry was looked for, except any that an order of spins or orbitals brings, so the crystal may be unstable against one.", "The hull is built from a list of measured and predicted phases of these elements, in the same method. Most of those were relaxed by a learned potential and then loosely by DFT, which in a few left the potential's cell as it was.", "The energies of the metals with a U, and of O₂, F₂ and Cl₂, each have a shift that is fitted to measured formation enthalpies.", "In our tests on fluorides of Cr and Co, the method favoured the metal's higher valence by about 0.2 eV per metal atom, which bears on the energy above the hull.", "The formation energy is relative to bcc Na, bcc Li, Ni's fitted energy and F₂'s fitted energy.", "Our list of phases has no other structure of this formula, so none was compared.", "Its gap is called direct or indirect in the zone of the magnetic cell, which is twice as large as the crystal's primitive cell and folds its bands.", "In our tests on five chlorides and bromides, the gap in r²SCAN with a U was up to 1.5 eV too narrow. We have tested no fluoride, whose gap may be several eV too narrow.", "r²SCAN+U can choose the wrong magnetic order, or give one to a crystal that really has none."], "values": {"formation_energy_eV_per_atom": -2.618, "energy_above_hull_meV_per_atom": 28, "band_gap_eV": 5.2, "gap_is_direct": true, "least_direct_gap_eV": 5.2, "density_g_per_cm3": 4.01, "volume_Å3_per_atom": 10.5, "magnetic_order": "antiferromagnetic", "kind_of_order_is_decided_in_this_method": true, "net_moment_μB_per_formula_unit": 0.0, "dimensions_of_bonding": 3, "is_polar": false, "nearest_neighbours_Å": {"Li–F": 1.95, "Ni–F": 2.0, "Na–F": 2.67}, "neighbours": {"Na": "12 F at 2.67 Å [NaF₁₂ icosahedron]", "Li": "4 F at 1.95 Å [LiF₄ square, angles 86 to 94°]", "Ni": "6 F at 2.00 Å [NiF₆ octahedron]", "F": "1 Li at 1.95 Å, 2 Ni at 2.00 Å and 1 Na at 2.67 Å"}, "shortest_distances_of_other_pairs_Å": {"Na–Ni": 3.24, "Li–Ni": 3.24, "Na–Li": 3.74, "Li–Li": 3.74, "Ni–Ni": 3.74}, "lowest_mixture_of_other_formulas": [{"formula": "NiF2", "space_group": "P4_2/mnm", "share_of_atoms": 0.45, "formation_energy_eV_per_atom": -2.309, "structure_is_from": "the Materials Project"}, {"formula": "LiF", "space_group": "Fm-3m", "share_of_atoms": 0.3, "formation_energy_eV_per_atom": -3.182, "structure_is_from": "the Materials Project"}, {"formula": "NaNiF3", "space_group": "Pnma", "share_of_atoms": 0.25, "formation_energy_eV_per_atom": -2.61, "structure_is_from": "the Materials Project"}], "energy_above_that_mixture_meV_per_atom": 28}, "structure": {"cell": {"a": 7.488}, "sites": [["Na", "2a", 0, 0, 0], ["Li", "6b", 0, 0.5, 0.5], ["Ni", "8c", 0.25, 0.25, 0.25], ["F", "24g", 0, 0.1767, 0.309]], "relaxed_in": "r²SCAN+U (U = 2.4 eV on Ni)", "before_relaxation": {"source": "a calculated one from the Alexandria database", "space_group": "Im-3", "cell": {"a": 7.577}, "sites": [["Na", "2a", 0, 0, 0], ["Li", "6b", 0, 0.5, 0.5], ["Ni", "8c", 0.25, 0.25, 0.25], ["F", "24g", 0, 0.1778, 0.3082]]}}, "notes_on_the_results": {"notes": ["Through its 12 F, Na shares faces with 8 Ni, and edges with 6 Li. Through its 4 F, Li shares edges with 2 Na, and corners with 8 Ni. Through its 6 F, Ni shares faces with 2 Na, and corners with 6 Li and 6 Ni (Ni–F–Ni 139°).", "Occupations of the d shells' natural orbitals, out of 1 for each spin, with U = 2.4 eV on Ni: Ni, majority 1.00 × 5 and minority 1.00 × 3, 0.10 × 2."]}, "run_times": {"relaxation_and_ground_state": ["The learned potential PET-OMat, first guess at the structure, which DFT may not use (20 atoms): 7 s on 4 vCPUs (AMD EPYC).", "r²SCAN+U single point, 9 runs: from 6 s (20 atoms, 3×3×3 k-mesh, light settings) to 25 s (40 atoms, 16 k-points, spin-polarised, light settings) on 4 vCPUs (Intel Xeon), summing to 2.1 min.", "r²SCAN+U single point (40 atoms, 5×5×5 k-mesh, spin-polarised): 13 s on 16 vCPUs (Intel Xeon).", "r²SCAN+U relaxation (20 atoms, 4×4×4 k-mesh, spin-polarised, 4 steps): 10 s on 16 vCPUs (Intel Xeon).", "r²SCAN+U single point with band energies, 2 runs (40 atoms, 5×5×5 k-mesh, spin-polarised): 27 s (bands at 15 k-points) and 27 s (bands at 2 k-points) on 16 vCPUs (Intel Xeon).", "Together these used 29 vCPU-minutes."]}}